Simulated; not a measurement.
{"formula": "La8CuAg2", "space_group": "C2/m", "property": "optical response and colour of a metal", "method": {"name": "r²SCAN", "program": "dft", "known_error": "In our tests on 21 metals, its reflectance near 633 nm missed the measured one by 4 percentage points in the median, but by 19 to 28 in copper, TiN and AuAl₂, and in an earlier test by 38 in VN."}, "notes": ["The spectrum is that of independent particles, without local fields or spin–orbit coupling. The free electrons' damping isn't calculated, but taken as 0.1 eV. The transitions between bands are smeared by 0.1 eV, and their lifetimes, which would smooth peaks and dips, are left out.", "A reflectance is a flat surface's at normal incidence, and the colour is that of its mirror reflection in daylight. They and ε are means over polarisations. The film is free-standing and has that mean ε, and the sunlight is AM1.5G. The sphere is far smaller than the wavelength, and a value for a range is a mean over photon energy.", "r²SCAN misplaces the f levels of La, so the transitions from or to them are unreliable.", "The lowest plasmon is taken as the first energy at which ε₁ rises through zero with an ε₂ under 2, or under 5 if that zero is sharp. The strongest peak of energy loss can lie far higher. Over 8 eV ε₁ often grazes zero, so the plasmon can be many eV wide, and another zero could have counted. Its energy hasn't been tested against measurement."], "values": {"unscreened_plasma_energy_of_free_electrons_eV": 2.38, "least_unscreened_plasma_energy_over_polarisations_eV": 2.17, "polarisation_of_plasmon_and_onset": "in the direction in which the crystal conducts best", "lowest_plasmon_eV": 10.93, "interband_onset_eV": null, "reflectance_percent": {"450 nm": 62, "550 nm": 68, "633 nm": 69, "650 nm": 69}, "permittivity_at_633_nm": {"ε1": -14, "ε2": 22}, "interband_ε2": {"0.5 eV": 106, "0.75 eV": 64, "1 eV": 51, "1.25 eV": 40, "1.5 eV": 33, "2 eV": 21, "3 eV": 8.1, "5 eV": 4.0}, "plasmonic_quality_−ε1/ε2_at_633_nm": 0.63, "colour_CIELAB": {"L*": 86, "a*": -1, "b*": 5, "C*": 5}, "sunlight_absorbed_by_an_opaque_piece_percent": 32, "daylight_through_a_10_nm_film_percent": 24, "width_of_hyperbolic_range_eV": 0.0, "absorption_of_a_small_sphere_in_water_um2_per_um3": {"400 to 700 nm": 19, "700 to 1350 nm": 3.8}, "mean_interband_ε2_from_800_to_2500_nm": 54}, "structure": {"cell": {"a": 19.062, "b": 5.363, "c": 7.071, "beta": 109.89}, "sites": [["La", "4i", 0.0874, 0, 0.4596], ["La", "4i", 0.1666, 0, 0.0087], ["La", "4i", 0.2978, 0, 0.6744], ["La", "4i", 0.4811, 0, 0.2071], ["Cu", "2a", 0, 0, 0], ["Ag", "4i", 0.3302, 0, 0.2697]], "relaxed_in": "r²SCAN", "starting_structure": "a calculated one from the Alexandria database"}, "ground_state": {"method": "r²SCAN", "program": "dft", "energy_above_hull_meV_per_atom": 12, "magnetic_order": "none"}, "notes_on_the_results": {"notes": ["The free electrons' plasma energy is 2.38 eV (2.7 at 3° from c, 2.3 along b and 2.2 nearly perpendicular to the bc plane). The plasmon is given for light polarised in the direction in which the crystal conducts best. With the transitions between bands, the lowest plasmon lies at 10.93 eV, where that polarisation's ε₁ rises through zero and ε₂, with the free electrons' part, is 0.61.", "For light polarised in the direction in which the crystal conducts best, the ε₂ of the transitions between bands is already over 1 at 0.3 eV, the lowest energy that is looked at, so no onset is given. A clear window, in which it stays under 1 just above the plasmon, is looked for only where the plasmon lies under 5 eV.", "At 633 nm, depending on the polarisation, the reflectance runs from 68 to 71%, a contrast of 3 points.", "The absorption of a small sphere of it in water has no strong, clear peak between 0.5 and 5 eV, but rises to 127 μm² per μm³ by 5 eV. The sphere's plasmon needs ε₁ near −3.5 and a small ε₂.", "From 0.3 eV, the lowest energy that is looked at, to 0.35 eV, ε₁ is negative for one polarisation and positive for another. But to count as hyperbolic it has to be larger in size than ε₂ in both, and no such range is 0.05 eV wide. Within that stretch it comes nearest at 0.30 eV, where ε is −29 + 160i at 3° from c and 8.9 + 212i nearly perpendicular to the bc plane."]}, "run_times": {"this_property": ["r²SCAN single point with independent-particle optics (11 atoms, 200 k-points, 100-point k-mesh for the optics, 262 bands, k·p interpolation between the k-points): 78 s on 16 vCPUs (AMD EPYC)."]}}